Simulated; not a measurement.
{"formula": "C16H16ClNO3", "space_group": "P2_1", "property": "refractive index and optical absorption", "method": {"name": "r²SCAN+rVV10 by independent particles, moved to HSE06's gap, without excitons, local fields, phonons or spin–orbit coupling", "program": "dft", "known_error": "In our tests on three crystals of molecules or rare-gas atoms the refractive index was 6 to 9% too high, partly because their relaxed cells are denser than the measured ones."}, "notes": ["Local fields, which are strong in a molecule or a molecular ion, would lower the index most along its bonds, and can halve the birefringence, though they hardly changed a carbonate's.", "The onsets rest on HSE06's gap, which is too narrow in such crystals, and leave out excitons, which lower a real edge and so take back much of that error, or reverse it. In our two tests, that gap lay 0.3 and 0.4 eV above the measured edge of absorption.", "The remaining notes are on the crystal's structure and ground state.", "In a crystal of molecules, the gap in r²SCAN+rVV10 was typically 35 to 45% narrower than by G₀W₀ in our tests."], "structure": {"cell": {"a": 7.23, "b": 7.865, "c": 12.72, "beta": 104.88}, "sites": [["C", "2a", 0.0155, 0, 0.1282], ["C", "2a", 0.0444, 0.482, 0.9851], ["C", "2a", 0.0955, 0.5893, 0.8148], ["C", "2a", 0.1781, 0.4632, 0.2132], ["C", "2a", 0.1965, 0.9224, 0.1845], ["C", "2a", 0.2166, 0.5544, 0.0424], ["C", "2a", 0.2217, 0.1853, 0.5643], ["C", "2a", 0.2397, 0.2672, 0.6632], ["C", "2a", 0.266, 0.6634, 0.8723], ["C", "2a", 0.3208, 0.7948, 0.715], ["C", "2a", 0.3263, 0.6472, 0.9861], ["C", "2a", 0.3384, 0.1472, 0.9572], ["C", "2a", 0.3685, 0.1872, 0.512], ["C", "2a", 0.4113, 0.346, 0.7129], ["C", "2a", 0.435, 0.8438, 0.3354], ["C", "2a", 0.4611, 0.7681, 0.4379], ["H", "2a", 0.0422, 0.9081, 0.9737], ["H", "2a", 0.0453, 0.5989, 0.7272], ["H", "2a", 0.0344, 0.5183, 0.1973], ["H", "2a", 0.1195, 0.2711, 0.6995], ["H", "2a", 0.1668, 0.3271, 0.1953], ["H", "2a", 0.1789, 0.8534, 0.6956], ["H", "2a", 0.2525, 0.4837, 0.2982], ["H", "2a", 0.2253, 0.2221, 0.9044], ["H", "2a", 0.2781, 0.8645, 0.1324], ["H", "2a", 0.3161, 0.6803, 0.6658], ["H", "2a", 0.3179, 0.1461, 0.0393], ["H", "2a", 0.348, 0.1251, 0.4338], ["H", "2a", 0.3388, 0.0175, 0.9264], ["H", "2a", 0.343, 0.7707, 0.476], ["H", "2a", 0.424, 0.8851, 0.6988], ["H", "2a", 0.4261, 0.4096, 0.7901], ["O", "2a", 0.2894, 0.5466, 0.1513], ["O", "2a", 0.3847, 0.7559, 0.828], ["O", "2a", 0.4854, 0.7301, 0.0433], ["N", "2a", 0.2571, 0.9182, 0.2886], ["Cl", "2a", 0.0111, 0.0762, 0.5055]], "relaxed_in": "r²SCAN+rVV10", "starting_structure": "a measured one from the Crystallography Open Database"}, "values": {"refractive_index_at_long_wavelengths": 1.84, "electronic_permittivity": 3.38, "refractive_index_at_589_nm": 1.95, "refractive_index_at_589_nm_by_polarisation": {"along b": 1.71, "at 29° from c": 1.85, "at 44° from a": 2.24}, "birefringence_at_long_wavelengths": 0.387, "birefringence_at_589_nm": 0.52, "abbe_number": 8.4, "onset_of_direct_absorption_at_1_per_μm_eV": 3.37, "onset_above_band_gap_eV": 0.01, "onset_of_direct_absorption_at_10_per_μm_eV": 3.37, "direct_absorption_at_589_nm_per_μm": 0, "efficiency_of_an_ideal_solar_cell_0.5_μm_thick_by_direct_absorption_percent": 1.8}, "ground_state": {"method": "r²SCAN+rVV10", "program": "dft", "energy_above_hull_meV_per_atom": 280, "magnetic_order": "none"}, "notes_on_the_results": {"notes": ["Every transition is moved up by 0.73 eV, which makes the least direct gap 3.37 eV, as in HSE06. That is also its band gap, to within 0.02 eV.", "The transition across r²SCAN+rVV10's least direct gap, at Γ, is allowed: its Kane energy 2|p|²/m is 1.60 eV, as a mean over polarisations. That is summed over the 2 transitions within about 0.03 eV of the lowest.", "Some polarisation reaches 1 per μm at 3.37 eV, and at 3.45 eV all of them do, a spread of 0.08 eV. The first polarisation lies at 31° from a and the last at 21° from c, 86° apart.", "Up to 10 eV, the mean ε₂, smoothed by 0.1 eV, has peaks of 8.6 at 3.5 eV, 1.2 at 4.7 eV and 4.0 at 5.9 eV.", "The remaining notes are on the crystal's structure and ground state.", "Its volume ends 5% smaller than in the measured structure from which it began. The calculation leaves out thermal and zero-point expansion."]}, "run_times": {"this_property": ["HSE06 single point with band energies (74 atoms, 18 k-points, bands at 7 k-points): 62 s on 32 vCPUs (Intel Xeon).", "r²SCAN+rVV10 single point with independent-particle optics (74 atoms, 24 k-points, 283 bands, k·p interpolation between the k-points): 36 s on 16 vCPUs (AMD EPYC).", "r²SCAN+rVV10 single point with independent-particle optics (74 atoms, 24 k-points, 1 k-point for the optics, 102 empty bands): 54 s on 16 vCPUs (Intel Xeon).", "Together these used 57 vCPU-minutes."]}}